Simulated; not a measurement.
{"formula": "AgFeSi2O6", "space_group": "C2/c", "property": "band gap", "method": {"name": "HSE06, without phonons or spin–orbit coupling", "program": "dft", "known_error": "In our tests on 44 magnetic insulators of 3d metals, HSE06 missed the measured gap, mostly an edge of absorption, by 0.7 eV on average, and was usually too wide."}, "notes": ["Whether the gap is direct is judged in the zone of the magnetic cell, which is twice as large as the crystal's primitive cell and folds its bands.", "Excitations within a partly filled d shell can absorb light far below this gap.", "The remaining notes are on the crystal's structure and ground state.", "r²SCAN+U can choose the wrong magnetic order, or give one to a crystal that really has none."], "values": {"band_gap_eV": 3.32, "gap_type": "indirect, but nearly direct", "least_direct_gap_eV": 3.33, "sizes_of_the_largest_moments_within_atomic_spheres_μB": {"Fe": 4.04, "O": 0.1}}, "structure": {"cell": {"a": 9.736, "b": 8.952, "c": 5.335, "beta": 106.89}, "sites": [["Ag", "4e", 0, 0.2037, 0.25], ["Fe", "4e", 0, 0.6055, 0.25], ["Si", "8f", 0.211, 0.0874, 0.7742], ["O", "8f", 0.1143, 0.429, 0.132], ["O", "8f", 0.1509, 0.0069, 0.9981], ["O", "8f", 0.1456, 0.2527, 0.7164]], "relaxed_in": "r²SCAN+U (U = 2.5 eV on Fe)", "starting_structure": "a calculated one from the Open Quantum Materials Database"}, "ground_state": {"method": "r²SCAN+U", "program": "dft", "energy_above_hull_meV_per_atom": 32, "band_gap_eV": 2.06, "magnetic_order": "antiferromagnetic"}, "run_times": {"this_property": ["HSE06 single point with band energies (40 atoms, 20 k-points, bands at 7 k-points, spin-polarised): 3.1 min on 16 vCPUs (Intel Xeon)."]}}